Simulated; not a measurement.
{"formula": "Na", "space_group": "R-3m", "property": "orbital make-up of the electronic states", "method": {"name": "r²SCAN, with Löwdin's projections of the states", "program": "our DFT code", "known_error": "In our tests on 61 crystals, our DFT code and VASP agreed within 0.05 eV on a centre and 1 point on a share nine times in ten, but another choice of orbitals often changes a share by 10 to 60% of itself, and typically moves a centre by 0.1 eV, or by 0.3 for an early metal's d and 0.7 for a metal's p."}, "notes": ["Densities of states are of both spins, and are converged to about 5%, except beside narrow peaks and in dips. Those at the Fermi level are averaged over about 0.1 eV, so beside a steep edge they take in its tail."], "structure": {"cell": {"a": 3.77, "c": 27.604}, "sites": [["Na", "3a", 0, 0, 0], ["Na", "6c", 0, 0, 0.2222]], "relaxed_in": "r²SCAN", "starting_structure": "a calculated one from the Materials Project"}, "values": {"states_at_the_fermi_level_per_eV_per_atom": 0.45, "mean_states_per_eV_per_atom_in_ranges_from_the_fermi_level": {"−1.5 to 0 eV": 0.39, "−0.3 to 0 eV": 0.44, "0 to 0.3 eV": 0.5, "0 to 1.5 eV": 0.51}}, "ground_state": {"method": "r²SCAN", "program": "our DFT code", "energy_above_hull_meV_per_atom": 0, "magnetic_order": "none"}, "notes_on_the_results": {"notes": ["This analysis names no shell of its elements.", "Within 1.5 eV of the Fermi level the density of states, per eV and atom and averaged over about 0.1 eV, is highest (0.54) at +1.25 eV. Within 1.5 eV of the Fermi level it is lowest (0.32) at the lower end of that range."]}, "run_times": {"this_property": ["Our DFT code, r²SCAN single point with density of states (3 atoms, 11×11×11 k-mesh, 20×20×20 k-mesh for the density of states): 8 s on 16 vCPUs (AMD EPYC)."]}}